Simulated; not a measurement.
{"formula": "Ti4NbAu3", "space_group": "P4/mmm", "property": "electric field gradients and quadrupole couplings", "method": {"name": "r²SCAN", "program": "dft", "known_error": "These runs use the DFT code's usual PAW data, as the ground state did."}, "notes": ["The gradients are for atoms at rest. Vzz is the tensor's principal value of largest size. A coupling is the size of eQVzz/h, for the isotope's tabulated quadrupole moment Q (Stone, IAEA, INDC(NDS)-0833, 2021). A site's number counts its element's sites in the structure's order.", "Spin–orbit coupling is left out, which can move the gradients at and beside Au. In our tests it moved some heavy elements' by next to nothing, and Bi's in Bi₂Se₃ by over half.", "The gradients are those of the magnetic state, whose order, uneven filling of the orbitals or slight distortion can give a site a gradient or an asymmetry that the structure's symmetry forbids. Where it makes a site's atoms differ, the largest is given. An NQR line leaves out the hyperfine field of that order, which would split it.", "The remaining notes are on the crystal's structure and ground state.", "r²SCAN can give a metal moments that are too large, or that the real one lacks, and can choose the wrong order."], "caution": "Some of these results are doubtful; see the notes after them.", "values": {"sites": {"Ti1": {"Vzz_1e21_V_per_m2": 1.2, "asymmetry": 0.0, "isotope": "49Ti", "quadrupole_coupling_size_MHz": 7.17, "highest_NQR_line_MHz": 1.54}, "Ti2": {"Vzz_1e21_V_per_m2": 1.01, "asymmetry": 0.0, "isotope": "49Ti", "quadrupole_coupling_size_MHz": 6.02, "highest_NQR_line_MHz": 1.29}, "Nb": {"Vzz_1e21_V_per_m2": 9.04, "asymmetry": 0.0, "isotope": "93Nb", "quadrupole_coupling_size_MHz": 69.9, "highest_NQR_line_MHz": 11.7}, "Au1": {"Vzz_1e21_V_per_m2": 2.15, "asymmetry": 0.0, "Vzz_axis": "along c", "isotope": "197Au", "quadrupole_coupling_size_MHz": 28.5, "highest_NQR_line_MHz": 14.2}, "Au2": {"Vzz_1e21_V_per_m2": -17.2, "asymmetry": 0.0, "Vzz_axis": "along c", "isotope": "197Au", "quadrupole_coupling_size_MHz": 227, "highest_NQR_line_MHz": 114}}}, "structure": {"cell": {"a": 3.232, "c": 13.166}, "sites": [["Ti", "2g", 0, 0, 0.1197], ["Ti", "2g", 0, 0, 0.3752], ["Nb", "1c", 0.5, 0.5, 0], ["Au", "1d", 0.5, 0.5, 0.5], ["Au", "2h", 0.5, 0.5, 0.2427]], "relaxed_in": "r²SCAN", "starting_structure": "a calculated one from the Alexandria database"}, "ground_state": {"method": "r²SCAN", "program": "dft", "energy_above_hull_meV_per_atom": 85, "magnetic_order": "antiferromagnetic", "kind_of_order_is_decided_in_this_method": false}, "notes_on_the_results": {"notes": ["At Au1, a coarser mesh of k-points changes the gradient by 23%.", "By Löwdin's projections in the DFT code, Au1's d orbitals hold 9.60 electrons, and dxy + dx²−y² − (dxz + dyz)/2 − dz² is 0.00, with z along the axis of Vzz; Au2's d orbitals hold 9.58 electrons, and dxy + dx²−y² − (dxz + dyz)/2 − dz² is +0.02, with z along the axis of Vzz. These counts move charge from anions to cations, so they compare only between sites with like neighbours, and to about 0.03 electron. A positive imbalance makes Vzz more positive, but uneven p orbitals, which aren't counted, often outweigh it.", "The gradient at Au1 and Au2 is less sure than the known error says. Those of linear gold(I) were 11 to 38% too small, and those of square-planar gold(III) up to 1.9 mm/s off, most of all where the measured one is near zero.", "At Ti1, Ti2 and Nb, a coarser mesh of k-points may change the gradient by up to a quarter, or by 0.04 × 10²¹ V/m² where it is small.", "The remaining notes are on the crystal's structure and ground state.", "The magnetic order is undecided, since the lowest states are too close to rank with confidence."]}, "run_times": {"this_property": ["r²SCAN single point with electric field gradients (16 atoms, 784 k-points, spin-polarised): 1.9 min on 16 vCPUs (Intel Xeon).", "r²SCAN single point with electric field gradients on a coarser k-mesh as a check (16 atoms, 324 k-points, spin-polarised): 4.4 min on 4 vCPUs (Intel Xeon).", "r²SCAN single point (16 atoms, 338 k-points, spin-polarised): 51 s on 16 vCPUs (Intel Xeon).", "Together these used 61 vCPU-minutes."]}}